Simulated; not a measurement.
{"formula": "Rb8Sb2Po", "space_group": "Immm", "property": "relaxed structure and formation energy", "method": {"name": "r²SCAN+rVV10", "program": "our DFT code", "known_error": "On compounds with a large volume per atom in our tests, it missed measured formation enthalpies by 0.06 eV per atom and volumes by 1.7% on average."}, "notes": ["A learned potential took the relaxation's first steps, and DFT finished it. No distortion of lower symmetry was looked for, except any that an order of spins or orbitals brings, so the crystal may be unstable against one.", "The values with spin–orbit coupling rest on a further run, with no atom moved. All the others leave it out. In our tests on six compounds, our DFT code and VASP differed by 0.01 eV per atom on average in the coupling's effect on the formation energy.", "The hull is built from a list of measured and predicted phases of these elements, in the same method. Most of those were relaxed by a learned potential and then loosely by DFT, which in a few left the potential's cell as it was.", "Without spin–orbit coupling, which lowers free atoms of Tl, Pb, Bi and Po, the cohesive energy is too high.", "The density takes Po's mass number as 209.", "A label such as Rb1 counts that element's sites, in the structure's order.", "Our list of phases has no other structure of this formula, so none was compared.", "Nearly all the compounds of Po from which the hull is built are copies of like elements' compounds, so a missing competing phase is likelier than usual.", "Polonium has no stable isotope, so this crystal is radioactive.", "Without spin–orbit coupling, a narrow gap in r²SCAN+rVV10 of a compound of Sb, Te, Hg or Tl can be too wide as well as too narrow."], "caution": "Some of these results are doubtful; see the notes after them.", "structure": {"cell": {"a": 6.101, "b": 8.853, "c": 18.395}, "sites": [["Rb", "4g", 0, 0.2845, 0], ["Rb", "4i", 0, 0, 0.1768], ["Rb", "8l", 0, 0.2319, 0.3443], ["Sb", "4j", 0.5, 0, 0.319], ["Po", "2b", 0, 0.5, 0.5]], "relaxed_in": "r²SCAN+rVV10", "before_relaxation": {"source": "a guess, made by putting other elements into another crystal's structure, with its cell estimated from like compounds, by learned potentials and a fit to DFT's volumes", "space_group": "Immm", "cell": {"a": 6.19, "b": 8.829, "c": 18.805}, "sites": [["Rb", "4g", 0, 0.2839, 0], ["Rb", "4i", 0, 0, 0.1807], ["Rb", "8l", 0, 0.2324, 0.3454], ["Sb", "4j", 0.5, 0, 0.3195], ["Po", "2b", 0, 0.5, 0.5]]}}, "values": {"formation_energy_eV_per_atom": -0.67, "energy_above_hull_meV_per_atom": 0, "cohesive_energy_eV_per_atom": 2.01, "band_gap_eV": 0.64, "gap_is_direct": false, "least_direct_gap_eV": 0.74, "density_g_per_cm3": 3.8, "volume_Å3_per_atom": 45.17, "magnetic_order": "none", "formation_energy_with_spin_orbit_eV_per_atom": -0.653, "band_gap_with_spin_orbit_eV": 0.58, "least_direct_gap_with_spin_orbit_eV": 0.68, "dimensions_of_bonding": 3, "is_polar": false, "nearest_neighbours_Å": {"Rb–Rb": 3.7, "Rb–Sb": 3.71, "Rb–Po": 3.72}, "neighbours": {"Rb1": "7 Rb (1 at 3.82, 2 at 4.11 and 4 at 4.19 Å), 2 Sb at 3.84 Å and 2 Po at 3.96 Å", "Rb2": "8 Rb (2 at 3.70, 4 at 3.88 and 2 at 4.11 Å), 4 Sb (2 at 4.02 and 2 at 4.43 Å) and 2 Po at 4.46 Å", "Rb3": "6 Rb at 3.70 to 4.19 Å, 3 Sb (2 at 3.71 and 1 at 3.83 Å) and 1 Po at 3.72 Å", "Sb": "12 Rb at 3.71 to 4.43 Å [distorted anticuboctahedron]", "Po": "12 Rb (4 at 3.72, 4 at 3.96 and 4 at 4.46 Å) [distorted cuboctahedron]"}, "lowest_mixture_of_other_formulas": [{"formula": "Rb3Sb", "space_group": "Fm-3m", "share_of_atoms": 0.727, "formation_energy_eV_per_atom": -0.517, "structure_is_from": "the Materials Project"}, {"formula": "Rb2Po", "space_group": "Pnma", "share_of_atoms": 0.273, "formation_energy_eV_per_atom": -1.068, "structure_is_by_analogy": true}], "energy_above_that_mixture_meV_per_atom": -4}, "notes_on_the_results": {"notes": ["With a gap as narrow as this crystal's, r²SCAN+rVV10 can put the wrong valley lowest, as it does in Ge.", "The formation energy is relative to bcc Rb, rhombohedral Sb and simple cubic Po.", "The relaxed crystal is itself among the listed phases, one built by analogy with a form of Rb₈Sb₂Te.", "No moments survive from a start with parallel spins.", "The band gap is indirect, from a point near k = (0.37, 0, 1) to Γ. The least direct gap lies at Γ. Here k is in the reciprocal axes of the conventional cell.", "Spin–orbit coupling changes the gap by at most a third, and on average narrows the direct gaps by under a third of the least one, so the bands are taken not to be inverted by it."]}, "run_times": {"relaxation_and_ground_state": ["The learned potential PET-MAD, first guess at the structure, which DFT may not use (11 atoms): 12 s on 4 vCPUs (AMD EPYC).", "Our DFT code, r²SCAN+rVV10 single point, 2 runs (11 atoms, 24 k-points): 41 s and 1.9 min (spin-polarised) on 4 vCPUs (Intel Xeon).", "Our DFT code, r²SCAN+rVV10 relaxation, 2 runs (11 atoms): 56 s (72 k-points, 2 steps) and 1.9 min (48 k-points, 10 steps) on 16 vCPUs (Intel Xeon).", "Our DFT code, r²SCAN+rVV10 single point with band energies (11 atoms, 48 k-points, bands at 79 k-points): 29 s on 16 vCPUs (Intel Xeon).", "Our DFT code, r²SCAN+rVV10 single point with band energies (11 atoms, 48 k-points, bands at 11 k-points): 54 s on 4 vCPUs (Intel Xeon).", "Our DFT code, r²SCAN+rVV10+SOC single point with band energies, 2 runs (11 atoms, 24 k-points): 83 s (bands at 12 k-points) and 7.2 min (with a search for the band edges over many further k-points) on 16 vCPUs (Intel Xeon).", "Together these used 3.4 vCPU-hours."]}}